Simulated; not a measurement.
{"formula": "As2Te2O9", "space_group": "Cc", "property": "second-order optical susceptibility", "method": {"name": "r²SCAN perturbation theory to third order, for the electrons at low frequency with the ions held", "program": "The DFT code, with our own scripts for the figures over directions", "known_error": "In our tests on 17 crystals with gaps over 1.5 eV in r²SCAN, a main entry was typically 15% from the one measured with infrared light and at worst 3 times it, in NaNO₂, and small entries were far rougher."}, "notes": ["The response has local fields but no excitons, and keeps r²SCAN's own gap, which is about 3.6 eV on its k-mesh, though a mesh can miss the band edges.", "d is half of χ⁽²⁾, in Voigt's notation with x along a, y along b and z normal to both. Symmetry, and Kleinman's at low frequency, gives the entries that aren't listed, and all change sign in the inverted crystal.", "A powder's d is Kurtz and Perry's root mean square over orientations, which ignores phase matching. The largest d is a size, without its sign.", "Miller's ratio is the powder's d over the cube of the mean linear susceptibility.", "The values leave out spin–orbit coupling.", "The remaining notes are on the crystal's structure and ground state.", "The gap in r²SCAN is typically 20 to 30% too narrow, by our tests."], "structure": {"cell": {"a": 5.562, "b": 14.016, "c": 9.927, "beta": 104.42}, "sites": [["As", "4a", 0, 0.0935, 0], ["As", "4a", 0.0626, 0.1878, 0.586], ["Te", "4a", 0.0276, 0.4645, 0.0559], ["Te", "4a", 0.2635, 0.2079, 0.2923], ["O", "4a", 0.0128, 0.1951, 0.4107], ["O", "4a", 0.0156, 0.2067, 0.9474], ["O", "4a", 0.0345, 0.294, 0.6602], ["O", "4a", 0.0881, 0.0924, 0.1769], ["O", "4a", 0.1932, 0.02, 0.9412], ["O", "4a", 0.2073, 0.4481, 0.4397], ["O", "4a", 0.3555, 0.1456, 0.6459], ["O", "4a", 0.3607, 0.3893, 0.1312], ["O", "4a", 0.483, 0.1121, 0.391]], "relaxed_in": "r²SCAN", "starting_structure": "a guess, made by putting other elements into another crystal's structure, and relaxing or resizing it with learned potentials"}, "values": {"powder_d_pm_per_V": 2.63, "largest_d_with_pump_and_harmonic_polarised_alike_pm_per_V": 4.7, "light_polarised_for_that_d": "at θ = 34° from z and φ = 180° from x", "d_pm_per_V": {"d33": -3.2, "d31": -1.54, "d12": 1.34, "d13": 1.32, "d32": -1.21, "d11": 0.92}, "refractive_indices_for_light_polarised": {"at θ = 15° from z and φ = 0° from x": 1.919, "along b": 1.975, "at θ = 75° from z and φ = 180° from x": 2.076}, "miller_ratio_pm_per_V": 0.101}, "ground_state": {"method": "r²SCAN", "program": "dft", "energy_above_hull_meV_per_atom": 9, "magnetic_order": "none"}, "run_times": {"this_property": ["r²SCAN DFPT Raman tensors and χ⁽²⁾ with their ground state (26 atoms, 18 k-points, 32-point k-mesh for the density and further k-points of its own for the field's response): 6.2 min on 16 vCPUs (Intel Xeon)."]}}